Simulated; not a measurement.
{"formula": "CaGe(PO4)2", "space_group": "C2/c", "property": "large polarons", "method": {"name": "r²SCAN, by Fröhlich's model and Feynman's solution of it, from the band masses, the Born charges and the vibrations at Γ", "program": "dft", "known_error": "In our tests on six simple semiconductors and halides, the electrons' coupling lay within 20% of the value that follows from measurements in five (listed by Devreese, arXiv:cond-mat/0004497) and was half of it in CuCl (whose measured phonon we took from memory), and holes, edges of d or f bands and compounds of Pb, Bi or Po weren't tested."}, "notes": ["Masses are in electron masses, at the polar phonons' energy from each band edge, and α is the Fröhlich coupling. The model leaves out short-range forces, which can trap a carrier whatever its α.", "Here k is in the reciprocal vectors of the cell that is given.", "The remaining notes are on the crystal's structure and ground state.", "The gap in r²SCAN is typically 20 to 30% too narrow, by our tests."], "caution": "Some of these results are doubtful; see the notes after them.", "structure": {"cell": {"a": 15.698, "b": 5.082, "c": 7.781, "beta": 116.88}, "sites": [["Ca", "4e", 0, 0.6701, 0.25], ["Ge", "4c", 0.25, 0.25, 0], ["P", "8f", 0.1423, 0.2364, 0.256], ["O", "8f", 0.0444, 0.2777, 0.0925], ["O", "8f", 0.1432, 0.0296, 0.8577], ["O", "8f", 0.1611, 0.4659, 0.4027], ["O", "8f", 0.2258, 0.2289, 0.2067]], "relaxed_in": "r²SCAN", "starting_structure": "a measured one from the Crystallography Open Database"}, "values": {"electron_frohlich_coupling": 2.85, "electron_polaron_binding_meV": 205, "electron_polaron_mass_m_e": 1.3, "hole_frohlich_coupling": 5.06, "hole_polaron_binding_meV": 376, "hole_polaron_mass_m_e": null, "mean_longitudinal_polar_phonon_meV": 69}, "ground_state": {"method": "r²SCAN", "program": "dft", "energy_above_hull_meV_per_atom": 0, "magnetic_order": "none"}, "notes_on_the_results": {"notes": ["ε∞ is 2.86 and ε₀ is 8.43, and 1/ε∞ − 1/ε₀, as a mean over directions, is 0.230. The longitudinal polar modes that screen most lie between 33 and 149 meV. One mean stands for them only roughly.", "Electrons, at Γ: the conductivity mass is 0.70, and α uses ⟨√m⟩² = 0.71. Summed over the polar modes, α is 2.85, and with a mean phonon of 69 meV the length √(ħ/2mω) is 8.8 Å. The polaron is bound by 205 meV, and its mass is 1.3.", "Holes, at the zone-boundary point k = (1, 0, 0): the conductivity mass is 2.0, and α uses ⟨√m⟩² = 2.2. Summed over the polar modes, α is 5.06, and with a mean phonon of 69 meV the length √(ħ/2mω) is 5.0 Å. The polaron is bound by 376 meV, and its mass is 11. With the band's anisotropy, the coupling is taken to add to the polaron's mass as α = 5.71 would in a round band. By direction and band, the masses run from about 1.3 to 6.2 or more, so one mass stands for them only roughly. The polaron's mass counts as no value, since at so strong a coupling it rises steeply with any error in α, and the carrier may trap itself."]}, "run_times": {"this_property": ["r²SCAN DFPT Γ-point phonons, permittivity and Born charges with their ground state (24 atoms, 36 k-points, 36-point k-mesh for the density and further k-points of its own for the field's response): 52 s on 16 vCPUs (AMD EPYC).", "r²SCAN single point with band energies, 2 runs (24 atoms, 36 k-points, bands at 105 k-points): 13 to 16 s each on 16 vCPUs (AMD EPYC).", "Together these used 22 vCPU-minutes."]}}